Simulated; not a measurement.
{"formula": "C2H11N2O4P", "space_group": "P2_1/c", "property": "band gap", "method": {"name": "HSE06, without phonons or spin–orbit coupling, but for the values that name the coupling", "program": "dft", "known_error": "In our tests on crystals of molecules or rare-gas atoms, HSE06's gap was 2 to 4.6 eV narrower than our G₀W₀'s and 3.8 narrower than one measured band gap, though 0.3 above one edge of absorption."}, "notes": ["HSE06's band edges were sought on its k-mesh, at points where the ground state's bands lie at or near their edges, and where its own levels pointed to a narrower gap. So a place that symmetry doesn't fix is usually taken from those bands, and is only rough.", "Coordinates of k are in the reciprocal axes of the conventional cell."], "structure": {"cell": {"a": 7.426, "b": 11.762, "c": 7.873, "beta": 109.96}, "sites": [["C", "4e", 0.0341, 0.0679, 0.2065], ["C", "4e", 0.0401, 0.6626, 0.2046], ["H", "4e", 0.0047, 0.1504, 0.4414], ["H", "4e", 0.0149, 0.2448, 0.2709], ["H", "4e", 0.0287, 0.0133, 0.7762], ["H", "4e", 0.0074, 0.5849, 0.438], ["H", "4e", 0.2929, 0.0468, 0.4226], ["H", "4e", 0.2928, 0.5084, 0.7247], ["H", "4e", 0.2989, 0.6589, 0.4218], ["H", "4e", 0.3028, 0.1347, 0.2522], ["H", "4e", 0.3053, 0.7364, 0.2397], ["H", "4e", 0.3051, 0.5908, 0.2343], ["H", "4e", 0.3361, 0.1799, 0.9971], ["P", "4e", 0.4135, 0.131, 0.7573], ["O", "4e", 0.3248, 0.1138, 0.9134], ["O", "4e", 0.3293, 0.2391, 0.6533], ["O", "4e", 0.3559, 0.0243, 0.6416], ["O", "4e", 0.3672, 0.6412, 0.6552], ["N", "4e", 0.2446, 0.0598, 0.2816], ["N", "4e", 0.2517, 0.663, 0.2808]], "relaxed_in": "r²SCAN+rVV10", "starting_structure": "a measured one from the Crystallography Open Database"}, "values": {"band_gap_eV": 6.84, "gap_type": "indirect, but nearly direct", "valence_top_at": "near k = (0.39, 0, −0.08)", "conduction_bottom_at": "Γ", "least_direct_gap_eV": 6.87, "least_direct_gap_at": "Γ", "band_gap_with_spin_orbit_eV": 6.84}, "ground_state": {"method": "r²SCAN+rVV10", "program": "dft", "energy_above_hull_meV_per_atom": 61, "band_gap_eV": 5.56, "magnetic_order": "none"}, "notes_on_the_results": {"notes": ["Spin–orbit coupling doesn't change the gap in r²SCAN on this structure, and so is taken not to change HSE06's."]}, "run_times": {"this_property": ["HSE06 single point with band energies (80 atoms, 12 k-points, bands at 7 k-points): 40 s on 32 vCPUs (Intel Xeon).", "r²SCAN single point, 2 runs (80 atoms): 10 s (20 k-points) and 31 s (60 k-points) on 16 vCPUs (Intel Xeon).", "r²SCAN single point with band energies, 2 runs (80 atoms, 20 k-points): 18 s (bands at 21 k-points) and 38 s (bands at 69 k-points) on 16 vCPUs (Intel Xeon).", "r²SCAN+SOC single point with band energies (80 atoms, 20 k-points, with a search for the band edges over many further k-points): 55 s on 16 vCPUs (Intel Xeon).", "Together these used 62 vCPU-minutes.", "Of these, the runs added for a study of the band edges with spin–orbit coupling (methods run: r²SCAN, r²SCAN+SOC) used 41 vCPU-minutes.", "A calculation may also rest on runs that weren't added for it."]}}